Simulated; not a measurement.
{"formula": "CdZnTe2", "space_group": "I-42d", "property": "point defect", "of": {"defect": "Te on Zn's site"}, "method": {"name": "DD-RSH-CAM supercell at one k-point, with the atoms held where r²SCAN+rVV10 left them after a search in PBEsol, and corrected for its size", "program": "VASP 6.6.1, with our DFT code for the band gap and the permittivities, and pydefect 0.10.1 for the correction", "known_error": "This sort of defect wasn't checked systematically, but donors' levels deeper than 0.1 eV were 0.4 eV from measured ones on average, and anion vacancies' 0.2 eV."}, "notes": ["Charges from +4 to −2 were calculated, in a supercell of 48 atoms whose images lie 11.8 Å apart. There, at one mean-value k-point, away from Γ, VASP relaxed 22 defect structures with PBEsol, and then, with r²SCAN+rVV10, the best at each charge that the defect held. A relaxation stops, often at its first step in the second functional, once it is predicted to gain under 4 meV more in the first or 8 meV in the second, and that gain is counted. One that runs out of steps may have up to 50 meV left. The size correction (after Kumagai and Oba) uses a static permittivity of 10.4 to 10.6 by axis.", "Only the nearest neighbours are listed, so longer bonds may be left out.", "The remaining notes are on the crystal's structure and ground state.", "Only estimates put some other structures of this formula higher, so one may still be lower. They rest partly on a stored DFT result in VASP's r²SCAN+rVV10, shifted by a fit to the scale of our DFT code's r²SCAN+rVV10, and partly on a structure that a learned potential relaxed, and DFT didn't.", "The gap in r²SCAN+rVV10 is typically 20 to 30% too narrow, by our tests.", "With spin–orbit coupling a gap in r²SCAN+rVV10 is usually too narrow, so it needn't be nearer the real one than the gap without."], "structure": {"cell": {"a": 6.321, "c": 12.476}, "sites": [["Cd", "4a", 0, 0, 0], ["Zn", "4b", 0, 0, 0.5], ["Te", "8d", 0.2745, 0.25, 0.125]], "relaxed_in": "r²SCAN+rVV10", "starting_structure": "a calculated one from the Materials Project"}, "values": {"host_band_gap_eV": 2.3, "stable_charges": [2, 1, 0, -2], "further_charges_may_be_stable": true, "transition_levels": [{"charges": "+2/+1", "above_valence_band_eV": 0.34, "below_conduction_band_eV": 1.96}, {"charges": "+1/0", "above_valence_band_eV": 0.64, "below_conduction_band_eV": 1.66}, {"charges": "0/-2", "above_valence_band_eV": 1.65, "below_conduction_band_eV": 0.66}]}, "ground_state": {"method": "r²SCAN+rVV10", "program": "our DFT code", "energy_above_hull_meV_per_atom": 4, "magnetic_order": "none"}, "notes_on_the_results": {"notes": ["VASP then ran DD-RSH-CAM on five of the defect's structures and on the perfect cell, with the atoms held. Those are the states that were stable in r²SCAN or might become so, and the hybrid hasn't tested any other charge. The valence-band top is the perfect cell's highest level, moved by r²SCAN's step from its k-point to the true top, and the gap of 2.3 eV is DD-RSH-CAM's by our DFT code. These values leave out spin–orbit coupling, which narrows the ground state's gap by 0.26 eV. DD-RSH-CAM's share of exact exchange falls from 100% at short range to 13% at long range, which is the inverse of the crystal's electronic permittivity, and is half way between at 0.4 Å.", "As the Fermi level rises through the gap, the defect's charge goes from +2 to +1, then 0, then −2. (+2/+1) lies 0.34 eV above the valence-band top and 1.96 eV below the conduction-band bottom. (+1/0) lies 0.64 eV above the valence-band top and 1.66 eV below the conduction-band bottom. (0/−2) lies 1.65 eV above the valence-band top and 0.66 eV below the conduction-band bottom. It takes more than one electron at once, but there the charge −1 lies 0.01 eV higher, so near that a negative U isn't shown.", "Counting from the valence-band top, the study from r²SCAN+rVV10's energies, in HSE06's gap of 1.9 eV, has (+2/+1) at 0.14 eV; (+1/0) at 0.50 eV; (0/−1) at 1.34 eV; (−1/−2) at 1.40 eV. That puts (+2/+1) 1.74 eV, (+1/0) 1.37 eV, (0/−1) 0.54 eV and (−1/−2) 0.48 eV below HSE06's conduction-band bottom.", "At a charge of +2, it has 4 Te at 2.94 Å, where Zn had 4 Te at 2.64 Å. At a charge of +1, with one unpaired electron and 87% of the atoms' spin on two Te, it has 4 Te at 2.90 to 3.31 Å, where Zn had 4 Te at 2.64 Å, and lies 0.7 Å off the site. At a charge of 0, it has 3 Te at 2.88 to 2.93 Å, where Zn had 4 Te at 2.64 Å (of which 1 Te is now 3.62 Å away), and lies 1.0 Å off the site. At a charge of −2, it has 2 Te at 2.85 to 3.12 Å and 2 Cd at 2.92 to 2.95 Å, where Zn had 4 Te at 2.64 Å (of which 2 Te are now 3.68 to 3.75 Å away), and lies 1.7 Å off the site, and one Te atom has moved 1.5 Å away from the defect's site."]}, "run_times": {"this_property": ["Our DFT code, r²SCAN DFPT permittivity and Born charges with their ground state (8 atoms, 5×5×5 k-mesh, 7×7×7 k-mesh for the density and further k-points of its own for the field's response): 55 s on 16 vCPUs (AMD EPYC).", "Our DFT code, RPA@r²SCAN dielectric matrix at one q-point with its ground state (8 atoms, 4 k-points, 1,040 empty bands, 150 eV screening cutoff): 15 s on 16 vCPUs (AMD EPYC).", "Our DFT code, DD-RSH-CAM single point (8 atoms, 75 k-points): 40 s on 16 vCPUs (AMD EPYC).", "Our DFT code, r²SCAN single point, 2 runs (8 atoms): 7 s (36 k-points) and 10 s (147 k-points) on 4 vCPUs (AMD EPYC).", "Our DFT code, r²SCAN single point with band energies, 3 runs (8 atoms): from 8 s (36 k-points, bands at 3 k-points) to 14 s (36 k-points, bands at 39 k-points) on 4 vCPUs, summing to 34 s.", "Our DFT code, HSE06 single point (8 atoms, 75 k-points): 38 s on 16 vCPUs (AMD EPYC).", "Our DFT code, r²SCAN DFPT Γ-point phonons, permittivity and Born charges with their ground state (8 atoms, 5×5×5 k-mesh, 7×7×7 k-mesh for the density and further k-points of its own for the field's response): 1.8 min on 16 vCPUs (AMD EPYC).", "pydefect, finite-size charge corrections, 25 runs: 1 to 3 s each on 4 vCPUs, summing to 52 s.", "Its runs, timed or not, include those on the perfect crystal, and the semilocal search for the defect's structures."]}}